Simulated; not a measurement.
{"formula": "La2Rh3Bi2", "space_group": "I2_13", "property": "orbital make-up of the electronic states", "method": {"name": "r²SCAN, with Löwdin's projections of the states", "program": "our DFT code", "known_error": "In our tests on 61 crystals, our DFT code and VASP agreed within 0.05 eV on a centre and 1 point on a share nine times in ten, but another choice of orbitals often changes a share by 10 to 60% of itself, and typically moves a centre by 0.1 eV, or by 0.3 for an early metal's d and 0.7 for a metal's p."}, "notes": ["Our DFT code projects the states on free atoms' orbitals, made orthogonal by Löwdin's method, and our own script averages over energy, so counts and shares are approximate.", "A shell's centre is the mean energy of the middle 80% of its filled states, over all its element's atoms, and its marks are the means around their 10% and 90% points. Its count includes its share of the bonds, so a formally empty shell has one too.", "Energies are from the Fermi level, and states are counted down to −12 eV, or −17 for La 5d, Bi 6s and Bi 6p. A shell may have gaps between its marks, so its centre is a mean and needn't be a level. Weight in a distant band can pull a mark far out, and the centre too.", "Densities of states are of both spins, and are converged to about 5%, except beside narrow peaks and in dips. Those at the Fermi level are averaged over about 0.1 eV, so beside a steep edge they take in its tail.", "The rest of the states lies in shells that aren't named, such as most elements' outer s, or in no orbital, as between the atoms. Most metals' empty p shells aren't projected on, so their neighbours' counts and shares take in part of that weight.", "The d shell of La is wide enough to take in part of the neighbours' states, so its weight in the filled states and at the Fermi level can be too high.", "The f shell of La is empty in the free atom, so its count is mixed in from other states, and its weight in the filled states and at the Fermi level depends much on the projection.", "These states are calculated without spin–orbit coupling, which would split Bi 6p."], "structure": {"cell": {"a": 8.842}, "sites": [["La", "8a", 0.0105, 0.0105, 0.0105], ["Rh", "12b", 0.2213, 0, 0.25], ["Bi", "8a", 0.2929, 0.2929, 0.2929]], "relaxed_in": "r²SCAN", "starting_structure": "a calculated one from the Alexandria database"}, "values": {"filled_shells": {"La 5d": {"electrons_per_atom": 2.0, "centre_eV": -2.51, "lower_mark_eV": -5.6, "upper_mark_eV": -0.7}, "La 4f": {"electrons_per_atom": 0.2, "centre_eV": -1.92, "lower_mark_eV": -3.5, "upper_mark_eV": -0.6}, "Rh 4d": {"electrons_per_atom": 8.4, "centre_eV": -2.31, "lower_mark_eV": -3.8, "upper_mark_eV": -1.1}, "Bi 6s": {"electrons_per_atom": 1.7, "centre_eV": -11.1, "lower_mark_eV": -11.6, "upper_mark_eV": -7.4}, "Bi 6p": {"electrons_per_atom": 3.4, "centre_eV": -2.72, "lower_mark_eV": -4.5, "upper_mark_eV": -0.6}}, "states_at_the_fermi_level_per_eV_per_atom": 0.43, "mean_states_per_eV_per_atom_in_ranges_from_the_fermi_level": {"−1.5 to 0 eV": 0.84, "−0.3 to 0 eV": 0.49, "0 to 0.3 eV": 0.4, "0 to 1.5 eV": 0.48}, "shares_at_the_fermi_level_percent": {"Rh 4d": 33, "Bi 6p": 30, "La 5d": 22, "La 4f": 3, "Bi 6s": 1, "the rest": 11}, "states_at_the_fermi_level_per_eV_per_atom_of_its_element": {"La 5d": 0.34, "La 4f": 0.042, "Rh 4d": 0.33, "Bi 6s": 0.018, "Bi 6p": 0.46}}, "ground_state": {"method": "r²SCAN", "program": "our DFT code", "energy_above_hull_meV_per_atom": 0, "magnetic_order": "none"}, "notes_on_the_results": {"notes": ["Within 1.5 eV of the Fermi level the density of states, per eV and atom and averaged over about 0.1 eV, is highest (1.45) at the lower end of that range. Within 1.5 eV of the Fermi level it is lowest (0.31) at +0.30 eV."]}, "run_times": {"this_property": ["Our DFT code, r²SCAN single point with density of states (14 atoms, 6×6×6 k-mesh, 11×11×11 k-mesh for the density of states): 46 s on 16 vCPUs (AMD EPYC)."]}}